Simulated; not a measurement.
{"formula": "FeRh4Pt", "space_group": "P4/mmm", "property": "band gap", "method": {"name": "HSE06, without phonons or spin–orbit coupling", "program": "dft", "known_error": "In our tests HSE06 closed several narrow gaps, of up to 0.3 eV, and an optical one of 0.75 eV. A zero can also be false where the real crystal has a lower symmetry."}, "notes": ["The remaining notes are on the crystal's structure and ground state.", "r²SCAN puts the magnetic metals Cr, Fe and Co too low in energy beside many of their compounds, so one that has been made can seem unstable, most of all where that element is among its competing phases.", "r²SCAN can give a metal moments that are too large, or that the real one lacks, and can choose the wrong order."], "structure": {"cell": {"a": 2.715, "c": 11.22}, "sites": [["Fe", "1a", 0, 0, 0], ["Rh", "2g", 0, 0, 0.3246], ["Rh", "2h", 0.5, 0.5, 0.1559], ["Pt", "1d", 0.5, 0.5, 0.5]], "relaxed_in": "r²SCAN", "starting_structure": "a calculated one from the Alexandria database"}, "values": {"band_gap_eV": 0.0}, "ground_state": {"method": "r²SCAN", "program": "dft", "energy_above_hull_meV_per_atom": 92, "band_gap_eV": 0.0, "band_gap_with_spin_orbit_eV": 0.0, "magnetic_order": "antiferromagnetic"}, "run_times": {"this_property": ["HSE06 single point with band energies (12 atoms, 147 k-points, bands at 10 k-points, spin-polarised): 11 min on 16 vCPUs (AMD EPYC).", "HSE06 single point (12 atoms, 147 k-points, spin-polarised): 66 s on 16 vCPUs (AMD EPYC).", "Together these used 3.1 vCPU-hours."]}}